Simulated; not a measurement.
{"formula": "TiVCo", "space_group": "Cmcm", "property": "magnetic ground state among collinear orders", "method": {"name": "r²SCAN", "program": "dft", "known_error": "On metals of V to Ni other than oxides and halides in our tests, it told rightly whether a magnet has a net moment or is an antiferromagnet in 82 of 96, made strong magnets' net moments 14% too large on average, and gave moments to 13 of 22 that have no magnetic order. Its competing phases and elements may have used any of our builds. Put on one zero, their energies agreed within 0.13 meV per atom in nine of ten, but about one magnetic run in fifty ended in another state."}, "notes": ["The moments are spins alone, and a site's is that within a sphere whose radius is about 0.4 of its atom's shortest bond.", "The polarisation is averaged over about 0.1 eV.", "Moments that are too large can reverse the polarisation's sign, as they do in iron.", "r²SCAN puts the magnetic metals Cr, Fe and Co too low in energy beside many of their compounds, so one that has been made can seem unstable, most of all where that element is among its competing phases.", "In our tests r²SCAN made most magnetic metals' net moments too large, a few by over half. A weak moment can be several times too large, and even a large one may not be real."], "caution": "Some of these results are doubtful; see the notes after them.", "structure": {"cell": {"a": 2.954, "b": 13.075, "c": 4.135}, "sites": [["Ti", "4c", 0, 0.0817, 0.25], ["V", "4c", 0, 0.757, 0.25], ["Co", "4c", 0, 0.4127, 0.25]], "relaxed_in": "r²SCAN", "starting_structure": "a calculated one from the Alexandria database"}, "values": {"magnetic_order": "ferromagnetic", "kind_of_order_is_decided_in_this_method": true, "net_moment_μB_per_formula_unit": 0.84, "magnetisation_T": 0.24, "site_moments_μB": {"Ti": -0.18, "V": -0.06, "Co": 1.33}, "spin_polarisation_at_fermi_level_percent": 46, "list_of_orders": [{"order": "parallel spins", "energy_meV_per_magnetic_atom": 0}, {"order": "spins opposed in none of the Co–Co pairs at 2.95 Å, none at 3.08 Å, all at 4.95 Å and all at 6.70 Å", "energy_meV_per_magnetic_atom": 37}, {"order": "spins opposed in none of the Co–Co pairs at 2.95 Å, half at 3.08 Å, half at 4.95 Å and all at 6.70 Å", "energy_meV_per_magnetic_atom": 56}, {"order": "spins opposed in none of the Co–Co pairs at 2.95 Å, half at 3.08 Å, half at 4.95 Å and none at 6.70 Å", "energy_meV_per_magnetic_atom": 59}, {"order": "spins opposed in all of the Co–Co pairs at 2.95 Å, none at 3.08 Å, half at 4.95 Å and half at 6.70 Å", "energy_meV_per_magnetic_atom": 87}]}, "ground_state": {"method": "r²SCAN", "program": "dft", "energy_above_hull_meV_per_atom": 43}, "notes_on_the_results": {"notes": ["By their coarse meshes of k-points, the list's energies can be several meV off.", "This is the lowest state found from ten collinear starts. The list's distances and energies, per Co, are from rougher runs with fewer k-points, on the structure relaxed from parallel spins. With the two compared states relaxed and with the full k-points, the best other state lies 36 meV per Co higher. The list leaves out further states, from +90 up."]}}